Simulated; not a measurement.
{"formula": "Hf4FeCo3", "space_group": "I4/mmm", "property": "magnetic ground state among collinear orders", "method": {"name": "r²SCAN", "program": "dft", "known_error": "On metals of V to Ni other than oxides and halides in our tests, it told rightly whether a magnet has a net moment or is an antiferromagnet in 82 of 96, made strong magnets' net moments 14% too large on average, and gave moments to 13 of 22 that have no magnetic order. Its competing phases and elements may have used any of our builds. Put on one zero, their energies agreed within 0.13 meV per atom in nine of ten, but about one magnetic run in fifty ended in another state."}, "notes": ["The moments are spins alone, and a site's is that within a sphere whose radius is about 0.4 of its atom's shortest bond.", "A label such as Co1 counts that element's sites, in the structure's order.", "The values with spin–orbit coupling rest on a further run, with no atom moved and the spins started along c. All the others leave it out.", "The polarisation is averaged over about 0.1 eV.", "Moments that are too large can reverse the polarisation's sign, as they do in iron.", "r²SCAN puts the magnetic metals Cr, Fe and Co too low in energy beside many of their compounds, so one that has been made can seem unstable, most of all where that element is among its competing phases.", "In our tests r²SCAN made most magnetic metals' net moments too large, a few by over half. A weak moment can be several times too large, and even a large one may not be real."], "caution": "Some of these results are doubtful; see the notes after them.", "values": {"magnetic_order": "ferromagnetic", "kind_of_order_is_decided_in_this_method": true, "net_moment_μB_per_formula_unit": 3.11, "magnetisation_T": 0.29, "site_moments_μB": {"Hf": -0.24, "Fe": 1.32, "Co1": 1.36, "Co2": 1.37}, "spin_polarisation_at_fermi_level_percent": 65, "with_spin_orbit": {"sizes_of_spin_moments_μB": {"Hf": 0.24, "Fe": 1.32, "Co": 1.36}, "net_spin_moment_μB_per_formula_unit": 3.11}, "without_it_on_the_same_k_points": {"sizes_of_spin_moments_μB": {"Hf": 0.24, "Fe": 1.32, "Co": 1.37}, "net_spin_moment_μB_per_formula_unit": 3.12}, "list_of_orders": [{"order": "parallel spins", "energy_meV_per_magnetic_atom": 0}, {"order": "spins opposed in none of the Co1–Co2 pairs at 3.16 Å, 1/4 of the Co1–Fe pairs at 3.16 Å and 1/4 of the Co2–Co2 pairs at 3.16 Å", "energy_meV_per_magnetic_atom": 48}, {"order": "spins opposed in all of the Co1–Co2 pairs at 3.16 Å, none of the Co1–Fe pairs at 3.16 Å and none of the Co2–Co2 pairs at 3.16 Å", "energy_meV_per_magnetic_atom": 77}]}, "structure": {"cell": {"a": 4.473, "c": 12.644}, "sites": [["Hf", "8g", 0, 0.5, 0.1241], ["Fe", "2a", 0, 0, 0], ["Co", "2b", 0, 0, 0.5], ["Co", "4e", 0, 0, 0.2506]], "relaxed_in": "r²SCAN", "starting_structure": "a calculated one from the Alexandria database"}, "ground_state": {"method": "r²SCAN", "program": "dft", "energy_above_hull_meV_per_atom": 7}, "notes_on_the_results": {"notes": ["By their coarse meshes of k-points, the list's energies can be several meV off.", "This is the lowest state found from 20 collinear starts. The list's distances and energies, per Fe or Co atom, are from rougher runs with fewer k-points, on the structure relaxed from parallel spins. With the two compared states relaxed and with the full k-points, the best other state of short period (spins opposed in all of the Co1–Co2 pairs at 3.16 Å, none of Co1–Fe at 3.16 Å and none of Co2–Co2 at 3.16 Å) lies 76 meV per Fe or Co atom higher. An order that turns over less often, as with two layers up and two down, or unevenly, as with one spin in four, lies closer to parallel spins, at +49 meV per Fe or Co atom with the full k-points, but isn't counted as the best other state. The list leaves out further states, from +86 up."]}}